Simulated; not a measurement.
{"formula": "Bi(HSeO3)(SeO3)", "space_group": "Cc", "property": "point defect", "of": {"defect": "Cl on O's site", "site": ["O", "4a", 0.2435, 0.2313, 0.1299]}, "method": {"name": "DD-RSH-CAM supercell at one k-point, with the atoms held where r²SCAN+rVV10 left them after a search in PBEsol, and corrected for its size", "program": "VASP 6.6.1, with our DFT code for the band gap and the permittivities, and pydefect 0.10.1 for the correction", "known_error": "Seventeen donors' levels were 0.19 eV from measured ones on average, but the six deeper than 0.1 eV were 0.4 off and the worst 1.7."}, "notes": ["Only the nearest neighbours are listed, so longer bonds may be left out.", "In our tests on nine oxides of Zn, Cd or main-group metals, DD-RSH-CAM's gap was always wider than the measured one, by 0.7 eV on average. So this gap may be too wide, and levels may lie nearer one edge or both than is given.", "The remaining notes are on the crystal's structure and ground state.", "Without spin–orbit coupling, a wide gap in r²SCAN+rVV10 of an oxide of Bi is typically within about 10% of the measured edge of absorption.", "With spin–orbit coupling a gap in r²SCAN+rVV10 is usually too narrow, so it needn't be nearer the real one than the gap without."], "caution": "Some of these results are doubtful; see the notes after them.", "structure": {"cell": {"a": 5.483, "b": 7.547, "c": 13.939, "beta": 89.24}, "sites": [["Bi", "4a", 0, 0.1936, 0], ["H", "4a", -0.0843, 0.1082, 0.7994], ["Se", "4a", 0.456, 0.0667, 0.1404], ["Se", "4a", 0.478, 0.3081, 0.822], ["O", "4a", 0.2599, 0.2468, 0.3576], ["O", "4a", 0.2215, 0.3257, 0.6235], ["O", "4a", 0.3267, 0.3543, 0.9256], ["O", "4a", 0.2435, 0.2313, 0.1299], ["O", "4a", 0.4093, -0.0261, 0.0276], ["O", "4a", 0.5592, 0.5278, 0.789]], "relaxed_in": "r²SCAN+rVV10", "starting_structure": "a calculated one from the Materials Project"}, "values": {"host_band_gap_eV": 6.18, "stable_charges": [1, 0, -1], "transition_levels": [{"charges": "+1/0", "above_valence_band_eV": 3.16, "below_conduction_band_eV": 3.02}, {"charges": "0/-1", "above_valence_band_eV": 3.48, "below_conduction_band_eV": 2.7}]}, "ground_state": {"method": "r²SCAN+rVV10", "program": "our DFT code", "energy_above_hull_meV_per_atom": 27, "magnetic_order": "none"}, "notes_on_the_results": {"notes": ["Charges from +1 to −1 were calculated, in a supercell of 120 atoms whose images lie 11.0 Å apart. There, at one k-point, VASP relaxed ten defect structures with PBEsol, and then, with r²SCAN+rVV10, the best at each charge that the defect held. A relaxation stops, often at its first step in the second functional, once it is predicted to gain under 4 meV more in the first or 8 meV in the second, and that gain is counted. One that runs out of steps may have up to 50 meV left. The size correction (after Kumagai and Oba) uses a static permittivity of 8.6 to 18.9 by axis. Of three sites it is on the one that is lowest at a charge of +1, by 0.12 and 0.30 eV in PBEsol. Its other charges were started only there, and on another site its levels may differ. Of the six sites that O has, only three were calculated.", "VASP then ran DD-RSH-CAM on three of the defect's structures and on the perfect cell, with the atoms held. Those are the states that were stable in r²SCAN or might become so, and the hybrid hasn't tested any other charge. The valence-band top is the perfect cell's highest level, moved by r²SCAN's step from its k-point to the true top, and the gap of 6.2 eV is DD-RSH-CAM's by our DFT code. These values leave out spin–orbit coupling, which narrows the ground state's gap by 0.75 eV. DD-RSH-CAM's share of exact exchange falls from 100% at short range to 26% at long range, which is the inverse of the crystal's electronic permittivity, and is half way between at 0.4 Å.", "As the Fermi level rises through the gap, the defect's charge goes from +1 to 0, then −1. (+1/0) lies 3.16 eV above the valence-band top and 3.02 eV below the conduction-band bottom. (0/−1) lies 3.48 eV above the valence-band top and 2.70 eV below the conduction-band bottom.", "Counting from the valence-band top, the study from r²SCAN+rVV10's energies, in HSE06's gap of 4.9 eV, has (+1/0) at 2.33 eV; (0/−1) at 2.50 eV. That puts (+1/0) 2.55 eV and (0/−1) 2.38 eV below HSE06's conduction-band bottom.", "At a charge of +1, it has 1 Se at 2.40 Å, 1 H at 2.63 Å and 1 Bi at 2.85 Å, where O had 1 Se at 1.71 Å and 1 Bi at 2.28 Å, and lies 0.5 Å off the site. At a charge of 0, with one unpaired electron and 62% of the atoms' spin on one Se, it has 1 H at 2.69 Å, 2 Bi at 2.73 to 3.27 Å, 4 Se at 2.81 to 3.76 Å and 5 O at 3.03 to 3.20 Å, where O had 3 Se at 1.71 to 3.05 Å, 1 Bi at 2.28 Å, 3 O at 2.66 to 3.02 Å and 1 H at 2.83 Å, and lies 1.0 Å off the site, and 2 O atoms have moved 0.6 to 0.8 Å away from the defect's site. At a charge of −1, it has 1 H at 2.58 Å, 2 Bi at 2.74 to 3.35 Å, 4 Se at 2.83 to 3.63 Å and 4 O at 3.04 to 3.14 Å, where O had 3 Se at 1.71 to 3.05 Å, 1 Bi at 2.28 Å and 3 O at 2.57 to 3.02 Å, and lies 1.1 Å off the site, and 2 O atoms have moved 0.9 Å off their sites.", "At a charge of 0, DD-RSH-CAM leaves a force of 1.2 eV/Å, net of any in the perfect cell, on an atom, so that state might gain up to some tenths of an eV by relaxing.", "The remaining notes are on the crystal's structure and ground state.", "The crystal's relaxation moved far from the starting structure."]}, "run_times": {"this_property": ["Our DFT code, r²SCAN DFPT permittivity and Born charges with their ground state (20 atoms, 30 k-points, 144-point k-mesh for the field's response in a reduced basis): 68 s on one H100 GPU.", "Our DFT code, RPA@r²SCAN dielectric matrix at one q-point with its ground state (20 atoms, 3 k-points, 1,203 empty bands, 150 eV screening cutoff): 89 s on 16 vCPUs (Intel Xeon).", "Our DFT code, DD-RSH-CAM single point (20 atoms, 30 k-points): 8.7 min on 16 vCPUs (AMD EPYC).", "Our DFT code, DD-RSH-CAM's screened stand-in single point with band energies (20 atoms, 30 k-points, bands at 4 k-points): 17 min on 16 vCPUs (AMD EPYC).", "Our DFT code, r²SCAN single point (20 atoms, 30 k-points): 12 s on 4 vCPUs (Intel Xeon).", "Our DFT code, r²SCAN single point (20 atoms, 144 k-points): 11 s on 16 vCPUs (Intel Xeon).", "Our DFT code, r²SCAN single point with band energies, 2 runs (20 atoms, 30 k-points): 17 s (bands at 45 k-points) and 68 s (bands at 79 k-points) on 16 vCPUs (Intel Xeon).", "Our DFT code, r²SCAN single point with band energies, 2 runs (20 atoms): 22 s (30 k-points, bands at 15 k-points) and 26 s (72 k-points, bands at 4 k-points) on 4 vCPUs (Intel Xeon).", "Our DFT code, HSE06 single point with band energies (20 atoms, 30 k-points, bands at 4 k-points): 14 min on 16 vCPUs (Intel Xeon).", "Our DFT code, r²SCAN DFPT Γ-point phonons, permittivity and Born charges with their ground state (20 atoms, 30 k-points, 144-point k-mesh for the field's response in a reduced basis): 16 min on 16 vCPUs (Intel Xeon).", "pydefect, finite-size charge corrections, 11 runs: 2 to 4 s each on 4 vCPUs (Intel Xeon), summing to 26 s.", "Its runs, timed or not, include those on the perfect crystal, and the semilocal search for the defect's structures."]}}